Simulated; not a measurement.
{"title": "Mg in place of Ga, by its depth in GaN(0001)-2×2 with Ga adatoms", "sort": "surface segregation", "process": "epitaxy on GaN from the vapour, or its doping, pretreatment or contamination", "equation": "Mg (deep) + Ga (shallow) → Mg (shallow) + Ga (deep)", "surface": "GaN(0001)-2×2 with Ga adatoms: the face that ends in Ga, with one adatom over a second-layer atom (the T4 site) and one rest atom in each 2×2 unit. It is clean.", "series": [{"series": "surface segregation, as the dopant changes (its sublattice: cation sites; crystal: GaN; face: (0001)-2×2 with metal adatoms; cover: none)", "what_changes": "the dopant", "here": "Mg"}, {"series": "surface segregation, as the crystal changes (dopant: Mg; its sublattice: cation sites; face: (0001)-2×2 with metal adatoms; cover: none)", "what_changes": "the crystal", "here": "GaN"}, {"series": "surface segregation, as the face changes (dopant: Mg; its sublattice: cation sites; crystal: GaN; cover: none)", "what_changes": "the face", "here": "(0001)-2×2 with metal adatoms"}], "method": {"slab": "The slab has 10 atomic layers, and was built at the bulk's r²SCAN+rVV10 lattice constants. Its lowest two layers are held, as is the underside's ending of H on three dangling bonds in four and BF₃ on the fourth. The top's reconstruction and cover were chosen, and weren't tested against others. The dopant was relaxed from the lattice's sites. No other form, such as an interstitial, was searched for. For this record DFT relaxed all but the 45 held atoms of the slab's 144 (Ga₆₂MgB₃N₆₀H₉F₉), in a periodic cell of 11.01 by 11.01 Å at 120° (1.05 nm²) that is 27.5 Å high.", "dft": "Plane-wave PAW DFT in our DFT code, with a cutoff of 570 eV (around which the plane waves fade out), a 2×2 mesh of k-points shifted from Γ by 0.5 and 0.5 of a step, Gaussian smearing of 0.02 eV and a dipole correction. Structures were converged on r²SCAN+rVV10's own forces, to 0.03 eV/Å unless a doubt says otherwise, by our optimiser, in which a learned potential only chooses the next point. Each energy is then a single point with a search for lower electronic states, magnetic ones included. The values in HSE06-D3(BJ), rev-vdW-DF2 and RPBE are such single points on r²SCAN+rVV10's structures, and not those methods' own minima or saddles. RPBE has no dispersion term, so can put a state that dispersion binds, as it does a large adsorbed molecule, far too high.", "search": "Each slab was relaxed by DFT from the built lattice, with no search for rebuilt forms, so a lower form may exist."}, "known_errors": ["This sort of step missed our check against measurements. Against 6 measured segregation enthalpies on Si(001) and Ge(001), r²SCAN+rVV10 was off by 0.29 eV on average (53% of their mean size), and too low in 4. On the same structures the error was 0.30 eV (53%) in HSE06-D3(BJ), 0.26 eV (47%) in rev-vdW-DF2, 0.28 eV (51%) in RPBE. Of 9 differences over 0.3 eV between those cases, r²SCAN+rVV10 had the right sign in 8, and was off by 0.39 eV (72%) on average. The references are all one laboratory's, from growth that may not have reached equilibrium, and no compound was checked.", "On our structures, mostly of non-metals, VASP's single points repeated 133 of r²SCAN+rVV10's barriers to 0.008 eV on average (1% of their mean size), and 159 reaction energies to 0.012 eV (1%). A finer k-mesh moved such values by under 0.01 eV on average (under 1%), and by 0.17 eV at most.", "Segregation energies can depend more on the k-mesh than that average, where the dopant gives a carrier. A dopant can also give its carrier to the surface's own states, and its energy then needn't have levelled off by the deep reference's layer.", "Energies are electronic ones, extrapolated to no smearing, with no zero-point, thermal or entropy terms and no spin–orbit coupling. They hold for this slab and coverage, and the slab's size wasn't varied for this case."], "doubts": ["This thin slab has an unscreened field from the crystal's polarisation, which a thick film lacks. It shifts a charged dopant's energy with depth, so these values aren't a thick film's.", "Some of these results are doubtful; see the notes after them."], "values": [{"quantity": "segregation energy to an adatom's place", "definition": "The neutral slab's energy with the Mg atom there, less that with it in the fifth atomic layer, so it's negative where the shallower site is favoured. There is one Mg atom to 105 Å² of the face, so neither state is the dilute bulk's. Where a layer has several such sites, the lowest counts.", "eV": {"r²SCAN+rVV10": 0.82, "HSE06-D3(BJ)": 0.92, "rev-vdW-DF2": 0.72, "RPBE": 0.75}, "agreement": "The slab's 3 methods with dispersion agree on the sign, and span 0.20 eV, or 24% of r²SCAN+rVV10's value. RPBE, without dispersion, has the same sign as r²SCAN+rVV10."}, {"quantity": "segregation energy to the top atomic layer (a site that bears an adatom)", "definition": "As for the value before, at this site.", "eV": {"r²SCAN+rVV10": -0.35, "HSE06-D3(BJ)": -0.31, "rev-vdW-DF2": -0.36, "RPBE": -0.33}, "agreement": "The slab's 3 methods with dispersion agree on the sign, and span 0.05 eV, or 14% of r²SCAN+rVV10's value. RPBE, without dispersion, has the same sign as r²SCAN+rVV10."}, {"quantity": "segregation energy to the top atomic layer (a threefold site)", "definition": "As for the value before, at this site.", "eV": {"r²SCAN+rVV10": -0.6, "HSE06-D3(BJ)": -0.54, "rev-vdW-DF2": -0.57, "RPBE": -0.52}, "agreement": "The slab's 3 methods with dispersion agree on the sign, and span 0.06 eV, or 10% of r²SCAN+rVV10's value. RPBE, without dispersion, has the same sign as r²SCAN+rVV10."}, {"quantity": "segregation energy to the third atomic layer", "definition": "As for the value before, at this site.", "eV": {"r²SCAN+rVV10": -0.13, "HSE06-D3(BJ)": -0.11, "rev-vdW-DF2": -0.18, "RPBE": -0.19}, "agreement": "The slab's 3 methods with dispersion agree on the sign, and span 0.07 eV, or 54% of r²SCAN+rVV10's value. RPBE, without dispersion, has the same sign as r²SCAN+rVV10."}], "states": {"about": "All of these are r²SCAN+rVV10's, unless a key names another method. An atom's number is its place in the cell, and a bonded neighbour is any atom within about 1.3 times the sum of the covalent radii, which at a saddle can be a mere contact. Atoms' moments are Hirshfeld's. A slab's gap and edges are those of the whole thin slab at its k-points, surface states and underside included, so they aren't the material's own. Those points omit Γ, so they can overstate even the slab's gap, and serve only to compare states. The dipole is the whole cell's, and is positive where its positive end is on top.", "each": [{"state": "Mg in an adatom's place", "formula": "Ga₆₂MgB₃N₆₀H₉F₉", "forms_relaxed_by_dft": 1, "bonded_neighbours_Å": {"Mg143": "Ga1 2.60, Ga4 2.60, Ga6 2.90"}, "bader_charges_e": {"Mg143": 1.16}, "moments_muB": {"cell": 1.0, "Ga6": 0.38, "Mg143": 0.15}, "gap_eV": {"r²SCAN+rVV10": 0.84, "HSE06-D3(BJ)": 1.2}, "band_edges_from_the_vacuum_eV": {"r²SCAN+rVV10": {"highest_filled": -4.2, "lowest_empty": -3.36}, "HSE06-D3(BJ)": {"highest_filled": -4.26, "lowest_empty": -3.06}}, "dipole_e_Å": 1.34, "positions_Å": "Ga1 3.64 0.02 19.22; Ga4 6.41 1.62 19.22; Ga6 3.70 3.12 19.02; Mg143 4.68 1.42 21.15"}, {"state": "Mg in the top atomic layer (a site that bears an adatom)", "formula": "Ga₆₂MgB₃N₆₀H₉F₉", "forms_relaxed_by_dft": 1, "bonded_neighbours_Å": {"Mg6": "N20 2.01, N17 2.01, N16 2.03, Ga143 2.87"}, "bader_charges_e": {"Mg6": 1.67}, "moments_muB": {"cell": 1.0, "Ga143": 0.44, "Mg6": 0.13}, "gap_eV": {"r²SCAN+rVV10": 0.95, "HSE06-D3(BJ)": 1.35}, "band_edges_from_the_vacuum_eV": {"r²SCAN+rVV10": {"highest_filled": -4.66, "lowest_empty": -3.71}, "HSE06-D3(BJ)": {"highest_filled": -4.7, "lowest_empty": -3.35}}, "dipole_e_Å": 1.12, "positions_Å": "Mg6 3.67 3.17 19.01; N16 4.62 1.52 18.31; N17 1.77 3.20 18.38; N20 4.60 4.83 18.38; Ga143 4.76 1.29 20.90"}, {"state": "Mg in the top atomic layer (a threefold site)", "formula": "Ga₆₂MgB₃N₆₀H₉F₉", "forms_relaxed_by_dft": 1, "bonded_neighbours_Å": {"Mg3": "N15 2.01, N13 2.02, N17 2.03"}, "bader_charges_e": {"Mg3": 1.69}, "moments_muB": {"cell": 1.0, "Ga143": 0.33, "Ga6": 0.24}, "gap_eV": {"r²SCAN+rVV10": 0.62, "HSE06-D3(BJ)": 1.05}, "band_edges_from_the_vacuum_eV": {"r²SCAN+rVV10": {"highest_filled": -4.72, "lowest_empty": -4.1}, "HSE06-D3(BJ)": {"highest_filled": -4.81, "lowest_empty": -3.75}}, "dipole_e_Å": 1.19, "positions_Å": "Mg3 0.87 1.58 19.01; N13 1.85 -0.07 18.37; N15 -1.03 1.59 18.37; N17 1.86 3.24 18.39"}, {"state": "Mg in the third atomic layer", "formula": "Ga₆₂MgB₃N₆₀H₉F₉", "forms_relaxed_by_dft": 2, "bonded_neighbours_Å": {"Mg29": "N43 2.01, N42 2.03, N39 2.04, N17 2.15"}, "bader_charges_e": {"Mg29": 1.69}, "moments_muB": {"cell": 1.0, "Ga143": 0.34, "Ga6": 0.23}, "gap_eV": {"r²SCAN+rVV10": 0.68, "HSE06-D3(BJ)": 1.1}, "band_edges_from_the_vacuum_eV": {"r²SCAN+rVV10": {"highest_filled": -4.72, "lowest_empty": -4.04}, "HSE06-D3(BJ)": {"highest_filled": -4.8, "lowest_empty": -3.7}}, "dipole_e_Å": 1.29, "positions_Å": "N17 1.84 3.19 18.56; Mg29 1.83 3.21 16.41; N39 0.87 1.52 15.80; N42 3.74 3.18 15.75; N43 0.88 4.84 15.72"}, {"state": "Mg in the fifth atomic layer", "formula": "Ga₆₂MgB₃N₆₀H₉F₉", "forms_relaxed_by_dft": 2, "bonded_neighbours_Å": {"Mg51": "N63 2.03, N65 2.03, N61 2.03, N39 2.13"}, "bader_charges_e": {"Mg51": 1.7}, "moments_muB": {"cell": 1.0, "Ga143": 0.32, "Ga4": 0.27}, "gap_eV": {"r²SCAN+rVV10": 0.62, "HSE06-D3(BJ)": 1.05}, "band_edges_from_the_vacuum_eV": {"r²SCAN+rVV10": {"highest_filled": -4.77, "lowest_empty": -4.15}, "HSE06-D3(BJ)": {"highest_filled": -4.84, "lowest_empty": -3.8}}, "dipole_e_Å": 1.49, "positions_Å": "N39 0.92 1.59 16.00; Mg51 0.92 1.59 13.86; N61 1.87 -0.06 13.15; N63 -0.99 1.59 13.16; N65 1.87 3.24 13.16"}]}, "notes_on_the_results": {"doubts": ["In the deep reference the dopant's carrier lies mostly on atoms of the surface. So that is no neutral dopant in the bulk, and each value depends on the reference's depth, through the two charges' attraction."]}, "run_times": ["r²SCAN+rVV10 relaxation in our DFT code, with the learned potential PET-MAD choosing the steps, 7 runs (144 atoms): 567 to 2,675 s each on 16 vCPUs (AMD EPYC, Intel Xeon).", "r²SCAN+rVV10 single point in our DFT code, with a search for lower electronic states, 7 runs (144 atoms): 311 to 461 s each on 16 vCPUs (AMD EPYC).", "rev-vdW-DF2 single point in our DFT code, with a search for lower electronic states, 5 runs (144 atoms): 255 to 500 s each on 16 vCPUs (AMD EPYC, Intel Xeon).", "RPBE single point in our DFT code, with a search for lower electronic states, 5 runs (144 atoms): 205 to 401 s each on 16 vCPUs (AMD EPYC, Intel Xeon).", "HSE06-D3(BJ) single point in our DFT code, with a search for lower electronic states, 5 runs (144 atoms): 28 to 34 s each on one H200."]}